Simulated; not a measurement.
{"formula": "YZr2Al2", "space_group": "P4/mbm", "property": "orbital make-up of the electronic states", "method": {"name": "r²SCAN, with Löwdin's projections of the states", "program": "our DFT code", "known_error": "In our tests on 61 crystals, our DFT code and VASP agreed within 0.05 eV on a centre and 1 point on a share nine times in ten, but another choice of orbitals often changes a share by 10 to 60% of itself, and typically moves a centre by 0.1 eV, or by 0.3 for an early metal's d and 0.7 for a metal's p."}, "notes": ["Our DFT code projects the states on free atoms' orbitals, made orthogonal by Löwdin's method, and our own script averages over energy, so counts and shares are approximate.", "A shell's centre is the mean energy of the middle 80% of its filled states, over all its element's atoms, and its marks are the means around their 10% and 90% points. Its count includes its share of the bonds, so a formally empty shell has one too.", "Energies are from the Fermi level, and states are counted down to −17 eV. A shell may have gaps between its marks, so its centre is a mean and needn't be a level. Weight in a distant band can pull a mark far out, and the centre too.", "Densities of states are of both spins, and are converged to about 5%, except beside narrow peaks and in dips. Those at the Fermi level are averaged over about 0.1 eV, so beside a steep edge they take in its tail.", "The rest of the states lies in shells that aren't named, such as most elements' outer s, or in no orbital, as between the atoms. Most metals' empty p shells aren't projected on, so their neighbours' counts and shares take in part of that weight.", "The d shell of Y is wide enough to take in part of the neighbours' states, so its weight in the filled states and at the Fermi level can be too high."], "structure": {"cell": {"a": 7.965, "c": 3.466}, "sites": [["Y", "2a", 0, 0, 0], ["Zr", "4h", 0.1767, 0.6767, 0.5], ["Al", "4g", 0.3823, 0.8823, 0]], "relaxed_in": "r²SCAN", "starting_structure": "a calculated one from the Alexandria database"}, "values": {"filled_shells": {"Y 4d": {"electrons_per_atom": 2.1, "centre_eV": -1.18, "lower_mark_eV": -3.8, "upper_mark_eV": -0.2}, "Zr 4d": {"electrons_per_atom": 3.1, "centre_eV": -1.26, "lower_mark_eV": -3.8, "upper_mark_eV": -0.2}, "Al 3p": {"electrons_per_atom": 2.3, "centre_eV": -2.0, "lower_mark_eV": -4.8, "upper_mark_eV": -0.6}}, "states_at_the_fermi_level_per_eV_per_atom": 0.81, "mean_states_per_eV_per_atom_in_ranges_from_the_fermi_level": {"−1.5 to 0 eV": 1.04, "−0.3 to 0 eV": 1.13, "0 to 0.3 eV": 0.81, "0 to 1.5 eV": 0.64}, "shares_at_the_fermi_level_percent": {"Zr 4d": 59, "Y 4d": 23, "Al 3p": 10, "the rest": 7}, "states_at_the_fermi_level_per_eV_per_atom_of_its_element": {"Y 4d": 0.93, "Zr 4d": 1.19, "Al 3p": 0.21}}, "ground_state": {"method": "r²SCAN", "program": "our DFT code", "energy_above_hull_meV_per_atom": 81, "magnetic_order": "none"}, "notes_on_the_results": {"notes": ["Within 1.5 eV of the Fermi level the density of states, per eV and atom and averaged over about 0.1 eV, is highest (1.30) at −0.90 eV. It stays above half of that from −2.12 to +0.78 eV, which reaches beyond those 1.5 eV. Within 1.5 eV of the Fermi level it is lowest (0.43) at +1.30 eV."]}, "run_times": {"this_property": ["Our DFT code, r²SCAN single point with density of states (10 atoms, 250 k-points, 1,539-point k-mesh for the density of states): 15 s on 16 vCPUs (AMD EPYC)."]}}